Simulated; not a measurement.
{"formula": "Sc4RuPd2In", "space_group": "R-3m", "property": "relaxed structure and formation energy", "method": {"name": "r²SCAN", "program": "dft", "known_error": "On alloys and other crystals with few anions or none in our tests, it missed measured formation enthalpies by 0.05 eV per atom and volumes by 1.5% on average. Its competing phases and elements may have used any of our builds. Put on one zero, their energies agreed within 0.13 meV per atom in nine of ten, but about one magnetic run in fifty ended in another state."}, "notes": ["A learned potential took the relaxation's first steps, and DFT finished it. No distortion of lower symmetry was looked for, except any that an order of spins or orbitals brings, so the crystal may be unstable against one.", "The hull is built from a list of measured and predicted phases of these elements, in the same method. Most of those were relaxed by a learned potential and then loosely by DFT, which in a few left the potential's cell as it was.", "In our tests the cohesive energies of 22 transition metals missed by 0.4 eV per atom on average, and a compound carries its elements' errors in proportion.", "The states at the Fermi level are averaged over about 0.1 eV.", "A label such as Sc1 counts that element's sites, in the structure's order.", "Our list of phases has no other structure of this formula, so none was compared."], "structure": {"cell": {"a": 4.708, "c": 23.222}, "sites": [["Sc", "6c", 0, 0, 0.1152], ["Sc", "6c", 0, 0, 0.3682], ["Ru", "3a", 0, 0, 0], ["Pd", "6c", 0, 0, 0.2488], ["In", "3b", 0, 0, 0.5]], "relaxed_in": "r²SCAN", "before_relaxation": {"source": "a calculated one from the Alexandria database", "space_group": "R-3m", "cell": {"a": 4.731, "c": 23.328}, "sites": [["Sc", "6c", 0, 0, 0.115], ["Sc", "6c", 0, 0, 0.368], ["Ru", "3a", 0, 0, 0], ["Pd", "6c", 0, 0, 0.2482], ["In", "3b", 0, 0, 0.5]]}}, "values": {"formation_energy_eV_per_atom": -0.737, "energy_above_hull_meV_per_atom": 63, "cohesive_energy_eV_per_atom": 4.86, "band_gap_eV": 0.0, "states_at_fermi_level_per_eV_per_atom": 0.6, "unenhanced_sommerfeld_coefficient_mJ_per_K2_per_mol_of_atoms": 1.41, "density_g_per_cm3": 6.8, "volume_Å3_per_atom": 18.57, "magnetic_order": "none", "dimensions_of_bonding": 3, "is_polar": false, "nearest_neighbours_Å": {"Sc–Ru": 2.67, "Sc–Pd": 2.77, "Sc–In": 2.97}, "neighbours": {"Sc1": "1 Ru at 2.67 Å, 4 Pd (3 at 2.81 and 1 at 3.10 Å), 3 In at 2.97 Å and 6 Sc (3 at 3.30 and 3 at 3.62 Å)", "Sc2": "4 Pd (1 at 2.77 and 3 at 2.95 Å), 3 Ru at 2.84 Å, 1 In at 3.06 Å and 6 Sc (3 at 3.16 and 3 at 3.30 Å)", "Ru": "8 Sc (2 at 2.67 and 6 at 2.84 Å) [cube]", "Pd": "8 Sc at 2.77 to 3.10 Å and 3 In at 3.32 Å", "In": "8 Sc (6 at 2.97 and 2 at 3.06 Å) and 6 Pd at 3.32 Å"}, "shortest_distances_of_other_pairs_Å": {"Ru–Pd": 3.35}, "lowest_mixture_of_other_formulas": [{"formula": "Sc2RuPd", "space_group": "P4/mmm", "share_of_atoms": 0.5, "formation_energy_eV_per_atom": -0.845, "structure_is_from": "OQMD"}, {"formula": "Sc5Pd2In4", "space_group": "Pbam", "share_of_atoms": 0.275, "formation_energy_eV_per_atom": -0.746, "structure_is_by_analogy": true}, {"formula": "ScPd", "space_group": "Pm-3m", "share_of_atoms": 0.15, "formation_energy_eV_per_atom": -0.908, "structure_is_from": "the Materials Project"}, {"formula": "Sc2In", "space_group": "P6_3/mmc", "share_of_atoms": 0.075, "formation_energy_eV_per_atom": -0.477, "structure_is_from": "the Materials Project"}], "energy_above_that_mixture_meV_per_atom": 63}, "notes_on_the_results": {"notes": ["The formation energy is relative to hcp Sc (ferromagnetic in r²SCAN, unlike the real metal; the moments lower that metal by about 40 meV per Sc atom), hcp Ru, fcc Pd (ferromagnetic in r²SCAN, unlike the real metal; the moments lower that metal by about 10 meV per Pd atom) and tetragonal In.", "No lower state came from starting with parallel spins."]}, "run_times": {"relaxation_and_ground_state": ["The learned potential PET-MAD, first guess at the structure, which DFT may not use (8 atoms): 14 s on 4 vCPUs (Intel Xeon).", "r²SCAN single point, 5 runs (8 atoms): from 7 s (64 k-points, spin-polarised) to 15 s (256 k-points, spin-polarised, light settings) on 4 vCPUs (AMD EPYC), summing to 59 s.", "r²SCAN relaxation (8 atoms, 256 k-points, 5 steps): 16 s on 4 vCPUs (AMD EPYC).", "r²SCAN single point with band energies (8 atoms, 338 k-points, bands at 154 k-points): 8 s on 16 vCPUs (AMD EPYC).", "Together these used 8.1 vCPU-minutes."]}}